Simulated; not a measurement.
{"what": "the Si 2p and O 1s XPS lines at a defect", "defect": "a vacancy of Si", "passivant": "2 H", "place": "3.4 Å into the Si from interface 1, Si(001) under SiO₂", "stack": "SiO₂ on Si(001) (model 3)", "series": ["XPS lines: H at one Si vacancy (at Si85, a vacancy of Si) in a stack of SiO₂ on Si(001) (model 3), by the number of passivating atoms"], "model": "The clean cell has 208 atoms and is 10.9 × 10.9 Å in the plane. It repeats 18 Å of Si and 12 Å of amorphous SiO₂, with no vacuum. In the plane the Si has r²SCAN's lattice constant (a = 5.444 Å). The film is one small, fully bonded network of about 2.2 g/cm³, which stands in for the glass. The channel's atoms with one, two and three bonds to O number 2, 5 and 2 at interface 1, and 2, 5 and 0 at interface 2. The cell is one of 48 networks that were annealed by switching bonds under a model of springs, with six H atoms on chosen sorts of site. The learned potential PET-MAD relaxed the lowest, and r²SCAN chose among eight for a low energy, a clean gap, a small field in the channel and a usual density. The cell was aged until 47 anneals and pushes with PET-MAD proposed nothing that r²SCAN put 0.01 eV lower. r²SCAN then relaxed its atoms and its period. A real interface has many local structures, and this is only one. The disorder of so small a cell leaves a built-in field of about 0.5 V/nm in the film, in HSE06, which shifts its levels with depth.", "method": "XPS binding energies by ΔSCF in VASP 6.6.1, with plane waves to 420 eV and PAW potentials, in the screened hybrid HSE06, the meta-GGA r²SCAN and the GGA PBEsol, each self-consistent. A binding energy is the total energy with one core electron taken from one atom, less the ground state's, with the atoms held. The valence electrons relax about the hole. The hole is spherical and has no spin, and the other core electrons are frozen, so there are no multiplets, spin–orbit splittings, satellites or widths. The structures were relaxed beforehand in our DFT code's HSE06. The runs have the one k-point (¼, ¼, ¼). The electron leaves the cell, and the hole's periodic images are removed by this study's own solution of Komsa and Pasquarello's model, with the layers' calculated optical permittivities. That leaves a lone hole at its nearest interface, with the thick layer on each side going on for ever, and with any layer of under 8.5 Å between them as it is. No layer has free carriers. The defect has the lowest form that a search found near its site, from starts that were built by rule or proposed by learned potentials. It's named as it was built, and its bonds show what it became. Only a few of the added and near atoms have a hole. Most near ones were picked for a bond to an added atom or for the largest change of their potential in our DFT code, so they aren't typical. Each charge has the spin that a search for lower electronic states found in our DFT code, and keeps it with the hole. Of the charges that stayed at the defect, those given are up to three that HSE06 has lowest as the Fermi level crosses the gap of Si, with the one at its top, and the neutral one of a bare O vacancy. None under −4 was tried, and those over +4 only for some impurities and added protons. The defect's own images are removed by that model too, with static permittivities, and its cell is lined up with the clean stack at the far atoms. The PAW files are H, O and Si_GW. VASP's warning from BRMIX comes once, as a charged cell's run starts from neutral atoms' densities, and is harmless there. Where mixing didn't settle, a run went on by direct minimisation, and any error from FEXCP is that first try's.", "known_errors": "Against measurements, this study's HSE06 values (r²SCAN's at metals) were off on average by 0.32 eV (28.4%) in 55 shifts of atoms at interfaces or defects (with the right sign in 50 of the 51 of 0.3 eV or more), 0.33 eV (12.1%) in 16 shifts between layers (with the right sign in 16 of the 16 of 0.3 eV or more) and 0.42 eV (42% of a typical shift of 1 eV) in 38 lines counted from another element's or from a metal's Fermi level. Our marks are 25% with nine right signs in ten for each of the first two groups, and 0.5 eV for the third. By those, the first misses. Without GeO₂'s values, whose miss led us to change Ge's PAW file, the first group was 0.29 eV (26.6%) off, and the first misses. 49 more measured values have no calculated one. A measured peak's assignment to a bonding is itself often inferred, and some were measured on another shell, as Ga's and Ge's 3d. Of the shifts in the first two groups, Si's 36 were 0.20 eV (10.8%) off; O's 12 were 0.50 eV (32.1%) off. As a test of the frozen core, HSE06's shifts between gas molecules were set against all-electron ΔSCF in PySCF: Si 2p was, on average over 5 shifts, 0.26 eV (12%) too large; O 1s was, on average over 15 shifts, 0.02 eV (1%) off. In r²SCAN, a cell of twice the area moved six shifts in three clean stacks by up to 0.04 eV (4% of a shift of 1 eV), and a 4 × 4 mesh of k-points by up to 0.01. A shift between two layers includes this model's interface dipole. Its error can only be judged from the band offsets, which have the functional's own error too. In our DFT code's HSE06 its barrier for holes from Si into amorphous SiO₂, as a mean over its interfaces, is 0.69 eV (15%) under the median of 4 laboratories' measurements. Over this study's defects the size checks average 0.02, 0.03 and 0.07 eV at charges 0, ±1 and ±2 (about 9, 3 and 6% of the initial-state changes), though far-reaching forms have none. At ±3 and ±4, where few have one, the correction for the defect's images averages 0.4 eV (25%). No higher charge has one, so those are the least sure. ", "notes": ["With the defect in charge +2, Si94 lies 1.8 Å from its own site in the clean stack.", "An unpaired electron splits the lines of the atoms that it lies on, and the values are of the mean.", "No value is given where the far atoms' levels don't move as a lone hole would move them, so that its images can't be removed. That is so in r²SCAN for Si95 in charge +2, and in HSE06 and r²SCAN for O171 in charge +2.", "No value is given where the ground state's electrons don't lie as in the state that was relaxed. That is so in PBEsol for Si95 in charge +2, Si94 in charge +2 and O171 in charge +2.", "No value is given where the hole pulls an empty level under the filled ones, and draws electrons into it, which sudden photoemission need not do. That is so in HSE06 and r²SCAN for Si94 in charge +2."], "conventions": "A shift is positive where the binding energy is higher, and counts from a layer's mean line in the clean stack: Si 2p from that of the Si and O 1s from that of the amorphous SiO₂. A mean line is that of the layer's regular inner atoms, with their mean initial state and the mean screening of up to three of them. A shift's initial-state part is that of the core's Kohn–Sham level in the ground state, and its final-state part is the rest, which comes from how the hole is screened. Each binding energy is calculated as a difference from the same line in a gas, and put on an absolute scale by the measured Si 2p at 107.3 eV in SiH₄ (as given in Ozaki, arXiv:1607.05544, 2016) and O 1s at 539.9 eV in H₂O (as given in Huang, J. Chem. Theory Comput., 20, 7990, 2024). A shift uses no measured value. The valence edge of Si is its bulk's, at the layer's middle in the clean stack, in each functional's own bands, and a crystal's includes spin–orbit coupling. Its distance from this cell's last filled level is our DFT code's, with r²SCAN's for PBEsol. A measurement from the Fermi level is higher by that level's height over the edge. An IAO charge is an atom's charge in our DFT code's intrinsic atomic orbitals, in HSE06, without the hole. Atoms keep their numbers in the clean stack. A depth counts from the plane that divides two layers, which an interface's own atoms can lie on either side of. Both interfaces are Si(001) under SiO₂. Added atoms follow the last. A change is an atom's binding energy with the defect, less its own in the clean stack. Places in Å count from the defect's centre, with z across the layers.", "mean_lines_of_the_clean_stack": [{"line": "Si 2p", "layer": "Si", "inner_atoms": 72, "of_which_a_hole_counts_in_the_mean": 1, "shift_eV": "the zero", "Si 2p binding energy from the valence edge of Si, eV": {"HSE06": 99.15, "r²SCAN": 99.28, "PBEsol": 99.6}, "standard_deviation_of_their_initial_state_shifts_in_PBEsol_eV": 0.08, "slope_of_the_layer's_initial_state_shifts_along_z_in_PBEsol_eV_per_nm": -0.02, "part of the line that is screening by the other layers, in the continuum model, eV": 0.02}, {"line": "Si 2p", "layer": "amorphous SiO₂", "inner_atoms": 17, "of_which_a_hole_counts_in_the_mean": 3, "shift_eV": {"HSE06": 4.18, "r²SCAN": 4.29, "PBEsol": 3.9}, "Si 2p binding energy from the valence edge of Si, eV": {"HSE06": 103.33, "r²SCAN": 103.57, "PBEsol": 103.5}, "standard_deviation_of_their_initial_state_shifts_in_PBEsol_eV": 0.23, "slope_of_the_layer's_initial_state_shifts_along_z_in_PBEsol_eV_per_nm": 0.71, "part of the line that is screening by the other layers, in the continuum model, eV": -0.23}, {"line": "O 1s", "layer": "amorphous SiO₂", "inner_atoms": 27, "of_which_a_hole_counts_in_the_mean": 3, "shift_eV": "the zero", "O 1s binding energy from the valence edge of Si, eV": {"HSE06": 532.31, "r²SCAN": 532.62, "PBEsol": 532.79}, "standard_deviation_of_their_initial_state_shifts_in_PBEsol_eV": 0.16, "slope_of_the_layer's_initial_state_shifts_along_z_in_PBEsol_eV_per_nm": 0.71, "part of the line that is screening by the other layers, in the continuum model, eV": -0.23}], "the_same_atoms_in_the_clean_stack": [{"atom": "Si95", "place": "2.1 Å into the Si from interface 1", "bonds_angstrom": {"Si98": 2.269, "Si84": 2.36, "Si85": 2.392, "Si103": 2.403}, "iao_charge": -0.11, "Si 2p shift, eV": {"HSE06": -0.13, "r²SCAN": -0.13, "PBEsol": -0.13}, "parts_of_PBEsol's_shift_eV": {"initial_state": -0.19, "final_state": 0.06}}, {"atom": "Si94", "place": "2.3 Å into the Si from interface 1", "bonds_angstrom": {"Si86": 2.338, "Si102": 2.343, "Si101": 2.345, "Si85": 2.363}, "iao_charge": -0.12, "Si 2p shift, eV": {"HSE06": -0.14, "r²SCAN": -0.14, "PBEsol": -0.14}, "parts_of_PBEsol's_shift_eV": {"initial_state": -0.24, "final_state": 0.1}}, {"atom": "O171", "place": "0.4 Å into the amorphous SiO₂ from interface 1", "bonds_angstrom": {"Si123": 1.616, "Si101": 1.631}, "bond_angles_degrees": [150], "iao_charge": -0.9, "O 1s shift, eV": {"HSE06": -0.85, "r²SCAN": -0.84, "PBEsol": -0.84}, "parts_of_PBEsol's_shift_eV": {"initial_state": 0.06, "final_state": -0.9}}], "with_the_defect": [{"charge": "+2", "net_spin_moment_mu_B": 0, "Fermi levels at which our DFT code's HSE06 has it lowest of the charges that stayed at the defect, in eV over the valence edge of Si where that layer comes nearest, in a gap of 1.13 eV": [0.0, 0.01], "place": "2.9 Å into the Si from interface 1", "new_bonds_angstrom": {"Si77–Si94": 2.37, "Si80–Si94": 2.38, "Si86–Si102": 2.51, "Si94–H210": 1.48, "Si95–H209": 1.48, "Si101–O174": 1.82}, "broken_bonds_angstrom": {"Si94–Si101": 4.78, "Si94–Si102": 3.26}, "atoms_with_a_hole": [{"atom": "Si95", "which": "bonded to the added H", "place": "2.0 Å into the Si from interface 1", "bonds_angstrom": {"H209": 1.485, "Si98": 2.268, "Si84": 2.327, "Si103": 2.358}, "iao_charge": 0.02, "Si 2p shift, eV": {"HSE06": 0.05}, "change_eV": {"HSE06": 0.18}}, {"atom": "Si94", "which": "bonded to the added H", "place": "3.7 Å into the Si from interface 1", "bonds_angstrom": {"H210": 1.485, "Si77": 2.365, "Si80": 2.38, "Si86": 2.531}, "iao_charge": 0.18}, {"atom": "O171", "which": "4.3 Å from the defect's centre", "place": "0.6 Å into the amorphous SiO₂ from interface 1", "bonds_angstrom": {"Si101": 1.608, "Si123": 1.642}, "bond_angles_degrees": [164], "iao_charge": -0.89}], "near_atoms_angstrom": {"H210": [0.29, -0.85, 0.64], "H209": [-0.34, 1.08, -0.06], "Si94": [0.58, -1.02, -0.81], "Si95": [-1.36, 1.66, 0.84], "Si80": [1.43, 0.87, -1.98], "Si77": [-1.31, -1.85, -1.97], "H109": [1.89, -1.22, 2.19], "Si98": [-2.7, 0.16, 1.88], "Si102": [3.06, -1.25, 1.28], "Si88": [2.72, 2.26, -0.59], "O203": [-1.83, -0.54, 3.07], "Si103": [-0.03, 2.78, 2.43], "Si86": [2.52, -2.64, -0.73], "Si84": [-2.83, 2.63, -0.69], "O152": [0.69, -0.02, 3.87], "Si96": [1.31, 3.67, 0.72], "Si71": [0.01, 2.29, -3.3], "Si123": [-0.57, -1.04, 3.93], "Si66": [-2.62, -0.38, -3.32], "O171": [-0.18, -2.55, 3.42], "Si79": [-1.37, 3.78, -2.07]}}, {"charge": "0", "net_spin_moment_mu_B": 0, "Fermi levels at which our DFT code's HSE06 has it lowest of the charges that stayed at the defect, in eV over the valence edge of Si where that layer comes nearest, in a gap of 1.13 eV": [0.01], "place": "3.4 Å into the Si from interface 1", "new_bonds_angstrom": {"Si77–H210": 1.49, "Si94–H209": 1.48}, "atoms_with_a_hole": [{"atom": "Si95", "which": "2.4 Å from the defect's centre", "place": "2.5 Å into the Si from interface 1", "bonds_angstrom": {"Si98": 2.355, "Si84": 2.373, "Si103": 2.463}, "bond_angles_degrees": [90, 95, 114], "iao_charge": -0.08, "Si 2p shift, eV": {"HSE06": 0.02, "r²SCAN": -0.06, "PBEsol": -0.07}, "parts_of_PBEsol's_shift_eV": {"initial_state": 0.24, "final_state": -0.31}, "change_eV": {"HSE06": 0.15, "r²SCAN": 0.07, "PBEsol": 0.06}, "parts_of_PBEsol's_change_eV": {"initial_state": 0.43, "final_state": -0.37}}, {"atom": "Si94", "which": "bonded to the added H", "place": "2.0 Å into the Si from interface 1", "bonds_angstrom": {"H209": 1.483, "Si101": 2.32, "Si86": 2.322, "Si102": 2.332}, "iao_charge": -0.01, "Si 2p shift, eV": {"HSE06": -0.15, "r²SCAN": -0.13, "PBEsol": -0.18}, "parts_of_PBEsol's_shift_eV": {"initial_state": -0.46, "final_state": 0.28}, "change_eV": {"HSE06": 0.0, "r²SCAN": 0.01, "PBEsol": -0.04}, "parts_of_PBEsol's_change_eV": {"initial_state": -0.22, "final_state": 0.18}}, {"atom": "O171", "which": "4.3 Å from the defect's centre", "place": "0.6 Å into the amorphous SiO₂ from interface 1", "bonds_angstrom": {"Si123": 1.62, "Si101": 1.634}, "bond_angles_degrees": [143], "iao_charge": -0.9, "O 1s shift, eV": {"HSE06": -0.87, "r²SCAN": -0.87, "PBEsol": -0.87}, "parts_of_PBEsol's_shift_eV": {"initial_state": 0.06, "final_state": -0.93}, "change_eV": {"HSE06": -0.02, "r²SCAN": -0.03, "PBEsol": -0.02}, "parts_of_PBEsol's_change_eV": {"initial_state": 0.0, "final_state": -0.02}}], "near_atoms_angstrom": {"H210": [-0.62, -0.21, -0.77], "H209": [0.62, -0.19, 0.84], "Si80": [1.02, 1.86, -1.12], "Si94": [1.6, -1.19, 1.34], "Si95": [-0.89, 2.08, 0.87], "Si77": [-1.51, -1.1, -1.57], "Si98": [-2.47, 0.87, 2.13], "Si70": [2.45, 0.39, -2.62], "Si86": [2.66, -2.45, -0.3], "Si82": [-2.75, -2.4, -0.04], "O203": [-1.65, 0.27, 3.4], "Si69": [-0.13, -2.42, -2.91], "Si101": [0.41, -2.68, 2.66], "Si66": [-2.79, 0.33, -2.91], "Si88": [2.71, 3.06, 0.0], "Si90": [-3.84, -0.78, 1.27], "Si102": [3.31, -0.1, 2.49], "O171": [-0.12, -1.82, 3.94], "Si123": [-0.56, -0.33, 4.4], "O152": [0.72, 0.67, 4.51], "H109": [2.95, 0.27, 3.86]}, "PBEsol's initial-state changes of the near atoms' lines, with no hole, eV": {"Si80 2p": 0.54, "Si94 2p": -0.22, "Si95 2p": 0.43, "Si77 2p": -0.35, "Si98 2p": 0.23, "Si70 2p": 0.36, "Si86 2p": 0.0, "Si82 2p": -0.09, "O203 1s": -0.01, "Si69 2p": -0.16, "Si101 2p": -0.01, "Si66 2p": -0.09, "Si88 2p": -0.07, "Si90 2p": -0.02, "Si102 2p": -0.08, "O171 1s": 0.0, "Si123 2p": -0.01, "O152 1s": -0.05}}, {"charge": "−1", "net_spin_moment_mu_B": 1, "hirshfeld_spins_in_dft's_HSE06": {"Si80": 0.26, "Si95": 0.2}, "place": "3.4 Å into the Si from interface 1", "new_bonds_angstrom": {"Si77–H210": 1.5, "Si94–H209": 1.48}, "atoms_with_a_hole": [{"atom": "Si95", "which": "2.5 Å from the defect's centre", "place": "2.3 Å into the Si from interface 1", "bonds_angstrom": {"Si98": 2.304, "Si84": 2.359, "Si103": 2.423}, "bond_angles_degrees": [91, 97, 113], "iao_charge": -0.23, "Si 2p shift, eV": {"HSE06": -1.17, "r²SCAN": -1.15, "PBEsol": -0.96}, "parts_of_PBEsol's_shift_eV": {"initial_state": -0.71, "final_state": -0.25}, "change_eV": {"HSE06": -1.04, "r²SCAN": -1.02, "PBEsol": -0.83}, "parts_of_PBEsol's_change_eV": {"initial_state": -0.53, "final_state": -0.3}}, {"atom": "Si94", "which": "bonded to the added H", "place": "2.1 Å into the Si from interface 1", "bonds_angstrom": {"H209": 1.481, "Si101": 2.32, "Si86": 2.321, "Si102": 2.331}, "iao_charge": -0.02, "Si 2p shift, eV": {"HSE06": -0.55, "r²SCAN": -0.52, "PBEsol": -0.5}, "parts_of_PBEsol's_shift_eV": {"initial_state": -0.79, "final_state": 0.29}, "change_eV": {"HSE06": -0.41, "r²SCAN": -0.38, "PBEsol": -0.36}, "parts_of_PBEsol's_change_eV": {"initial_state": -0.55, "final_state": 0.19}}, {"atom": "O171", "which": "4.3 Å from the defect's centre", "place": "0.5 Å into the amorphous SiO₂ from interface 1", "bonds_angstrom": {"Si123": 1.619, "Si101": 1.638}, "bond_angles_degrees": [146], "iao_charge": -0.9, "O 1s shift, eV": {"HSE06": -1.19, "r²SCAN": -1.17}, "parts_of_PBEsol's_shift_eV": {"initial_state": -0.23, "final_state": -0.9}, "change_eV": {"HSE06": -0.34, "r²SCAN": -0.33, "PBEsol": -0.29}, "parts_of_PBEsol's_change_eV": {"initial_state": -0.29, "final_state": 0.0}}], "near_atoms_angstrom": {"H210": [-0.6, -0.2, -0.77], "H209": [0.6, -0.19, 0.81], "Si80": [1.11, 1.66, -1.21], "Si94": [1.56, -1.2, 1.31], "Si77": [-1.49, -1.12, -1.53], "Si95": [2.03, 1.05], "Si98": [-2.57, 0.91, 2.28], "Si86": [2.65, -2.46, -0.31], "Si82": [-2.76, -2.4, -0.02], "Si70": [2.57, 0.38, -2.7], "Si101": [0.36, -2.68, 2.63], "Si69": [-0.1, -2.44, -2.89], "Si88": [2.65, 2.99, -0.03], "Si66": [-2.77, 0.31, -2.87], "O203": [-1.81, 0.26, 3.58], "Si102": [3.27, -0.13, 2.48], "Si71": [-0.02, 3.04, -2.78], "Si84": [-2.67, 3.14, -0.16], "O171": [-0.17, -1.81, 3.91], "O152": [0.65, 0.67, 4.54], "H109": [2.89, 0.25, 3.85]}, "PBEsol's initial-state changes of the near atoms' lines, with no hole, eV": {"Si80 2p": -0.37, "Si94 2p": -0.55, "Si77 2p": -0.65, "Si95 2p": -0.53, "Si98 2p": -0.28, "Si86 2p": -0.27, "Si82 2p": -0.34, "Si70 2p": -0.25, "Si101 2p": -0.31, "Si69 2p": -0.38, "Si88 2p": -0.38, "Si66 2p": -0.33, "O203 1s": -0.39, "Si102 2p": -0.35, "Si71 2p": -0.35, "Si84 2p": -0.4, "O171 1s": -0.29, "O152 1s": -0.35}}], "agreement_of_the_functionals_on_the_changes": {"margin": 0.1, "all methods": {"on_each_atom's_sign": {"agree": 3, "disagree": 0, "too_close_to_tell": 3}, "on_each_pair's_order": {"agree": 11, "disagree": 0, "too_close_to_tell": 4}}, "r²SCAN against HSE06": {"on_each_atom's_sign": {"agree": 3, "disagree": 0, "too_close_to_tell": 3}, "on_each_pair's_order": {"agree": 11, "disagree": 0, "too_close_to_tell": 4}, "mean_difference": -0.00333, "mean_absolute_difference_as_percent_of_the_mean_size": 8.2, "mean_absolute_difference_in_changes_between_atoms_as_percent_of_their_mean_size": 8.5}, "PBEsol against HSE06": {"on_each_atom's_sign": {"agree": 3, "disagree": 0, "too_close_to_tell": 3}, "on_each_pair's_order": {"agree": 11, "disagree": 0, "too_close_to_tell": 4}, "mean_difference": 0.03, "mean_absolute_difference_as_percent_of_the_mean_size": 22.4, "mean_absolute_difference_in_changes_between_atoms_as_percent_of_their_mean_size": 24.3}}, "median minutes for one hole on 32 CPUs, with each functional starting from the last one's orbitals": {"PBEsol": 2.3, "r²SCAN": 3.5, "HSE06": 12.2}, "run_times": ["single points of the ground state in VASP, in PBEsol, then r²SCAN, then HSE06, 4 runs (208 to 209 atoms): 1,495 to 2,117 s each on 32 vCPUs (AMD EPYC, Intel Xeon).", "single points with a core hole in VASP, in PBEsol, then r²SCAN, then HSE06, 19 runs (208 to 209 atoms): 779 to 4,515 s each on 32 vCPUs (AMD EPYC, Intel Xeon).", "single points with a core hole in VASP, in PBEsol, then r²SCAN (209 atoms): 403 s on 32 vCPUs (AMD EPYC)."]}